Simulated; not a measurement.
{"formula": "Ca2AlTaO6", "space_group": "P2_1/c", "property": "the electronic and static permittivities, Born charges and optical vibrations at Γ", "method": {"name": "the dielectric response, starting from the crystal as relaxed in r²SCANh", "program": "our DFT code", "run_in": "r²SCANh", "by_quantity": ["birefringence: r²SCANh, of the electrons alone, at long wavelengths; in size", "refractive index: r²SCANh, of the electrons alone, at long wavelengths"], "in_general": "Perturbation theory gives the electronic permittivity and, except in most magnets, the Born charges. Where it can't take the ground state's functional, another stands in. Harmonic vibrations give the ions' part. Against measurements, r²SCAN's electronic permittivity was typically 5% off (HSE06's 2%), at worst 31% high or 66% low, and the top frequency 3%. Across 120 crystals, r²SCAN's static permittivity was typically 4% off below 20, and 21% above. Our DFT code gives the electrons' response and force constants. A repeat uses VASP. Our own scripts take slopes where runs give only forces or Berry phases, impose symmetry and sum rules, find the modes, and apply Gonze and Lee's formulas.", "caveats": ["Our DFT code calculated the response to a field and the vibrations at Γ by perturbation theory in r²SCANh, for the relaxed crystal. The force constants come from a coarser k-mesh than usual, and are corrected by the change that r²SCAN shows between the two. The field's k-mesh was a little too coarse. So the response is corrected by two thirds of the change that r²SCAN shows from that mesh to a converged one, since HSE06's electronic permittivity changed by about that share in our tests.", "Those differ slightly, which adds to the error of any difference between the runs, and can by itself fail a check."]}, "values": {"electronic_permittivity": 3.84, "static_permittivity": 20.8, "refractive_index": 1.959, "birefringence": 0.013, "lowest_optical_vibration_at_Γ_in_cm⁻¹": 108, "highest_vibration_at_Γ_without_the_longitudinal_shift_in_cm⁻¹": 865, "highest_vibration_at_Γ_with_the_longitudinal_shift_in_cm⁻¹": 865}, "structure": {"cell": {"a": 5.352, "b": 5.411, "c": 9.281, "beta": 125.08}, "sites": [["Ca", "4e", 0.2417, 0.0352, 0.749], ["Al", "2a", 0, 0, 0], ["Ta", "2d", 0.5, 0, 0.5], ["O", "4e", 0.1714, 0.2176, 0.4632], ["O", "4e", 0.2451, 0.7094, 0.4626], ["O", "4e", 0.3164, 0.016, 0.2452]], "relaxed_in": "r²SCANh", "starting_structure": "a calculated one from the Open Quantum Materials Database"}, "notes_on_the_results": {"notes": ["Our DFT code calculated the response to a field and the vibrations at Γ by perturbation theory in r²SCANh, for the relaxed crystal. The force constants come from a coarser k-mesh than usual, and are corrected by the change that r²SCAN shows between the two. The field's k-mesh was a little too coarse. So the response is corrected by two thirds of the change that r²SCAN shows from that mesh to a converged one, since HSE06's electronic permittivity changed by about that share in our tests. Uncorrected, its mean is 3.80.", "Electronic permittivity ε∞, with the ions held: 3.83 along b, and from 3.81 to 3.86 in the plane of a and c, with a mean of 3.84. Well below the gap and above the vibrations, the mean gives a refractive index of 1.959, and the birefringence is 0.013.", "Born charges in e, as means over directions: Ca +2.45, Al +3.78, Ta +6.06, O1 −2.45 (principal values −3.65, −1.85 and −1.84), O2 −2.46 (principal values −3.73, −1.85 and −1.81), O3 −2.46 (principal values −3.68, −1.92 and −1.76).", "Static permittivity, with the ions free and the cell held: 21.2 along b, and from 19.7 to 21.4 in the plane of a and c, with a mean of 20.8. Of the 16.9 that the ions add to the mean, 2.70 comes from the vibration at 276 cm⁻¹ (kinetic energy 62% O and 33% Ta), 2.43 from that at 275 cm⁻¹ (60% O and 30% Ta) and 2.10 from that at 284 cm⁻¹ (71% O and 21% Ta). The lowest vibration that adds 0.1 or more is at 111 cm⁻¹ (68% Ta and 24% Ca), and adds 0.12. The polar vibrations' mean frequency, weighted by what each adds and taken over inverse squares, is 250 cm⁻¹.", "Optical vibrations at Γ, without the longitudinal shift, run from 108 to 865 cm⁻¹, and number 57. The lowest one's kinetic energy is 68% Ta, 20% Ca and 10% O, and the highest one's 100% O. With the field that a long polar wave brings, the polar vibrations reach 805 cm⁻¹ at most, so the highest frequency is still the 865 of one that isn't polar."]}, "run_times": {"this_calculation": ["Our DFT code, r²SCANh DFPT Γ-point phonons with their ground state (20 atoms, 18 k-points): 13 min on 16 vCPUs (AMD EPYC).", "Our DFT code, r²SCAN DFPT Γ-point phonons with their ground state, 2 runs (20 atoms): 18 s (18 k-points) and 18 s (36 k-points) on 16 vCPUs.", "Our DFT code, r²SCANh single point (20 atoms, 12 k-points): 9 s on 16 vCPUs (AMD EPYC).", "Our DFT code, r²SCANh DFPT permittivity and Born charges with their ground state (20 atoms, 12 k-points): 2.5 min on 16 vCPUs (Intel Xeon).", "Our DFT code, r²SCAN DFPT permittivity and Born charges with their ground state (20 atoms, 12 k-points): 28 s on 16 vCPUs (AMD EPYC).", "Our DFT code, r²SCAN DFPT permittivity and Born charges with their ground state (20 atoms, 36 k-points, further k-points of its own for the field's response): 11 s on 16 vCPUs (AMD EPYC).", "Together these used 4.5 vCPU-hours."]}}